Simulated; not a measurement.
{"material": "PtCoO₂ on AlGaN₂(000-1)", "family": "contacts to nitride semiconductors", "design": {"semiconductor": "AlGaN2", "face": "(000-1)", "contact": "PtCoO2"}, "name": "PtCoO₂ on AlGaN₂(000-1)", "semiconductor": "AlGaN2", "semiconductor_face": "(000-1)", "contact": "PtCoO2", "contact_structure": "delafossite", "contact_space_group": "R-3m", "spin": "none, so any magnetic order is left out", "terminating_element": null, "segregated_element": null, "method": "Periodic cells of alternating semiconductor and contact, each with two interfaces and its own orientation of the contact, which takes the strain. The learned potential PET-MAD chose each cell's endings and arrangement. Our DFT code then relaxed all but the semiconductor's middle in r²SCAN (PAW, 480 eV). A barrier joins r²SCAN's Fermi level to the bulk's HSE06 band edges through the electrostatic potential in that middle, with spin–orbit coupling in the valence edge. It is the named face's, and the interface energy is the mean of that face's and the opposite one's. The interface energy is against the bulk semiconductor and the strained contact, whose strain energy is the learned potential's, at the chemical potentials given, which are in the middle of any range that is left free, and against the pure element for any added atoms. That with no reservoir has each cell at the potentials that favour it least, of those that the two crystals allow with the difference between the two mixed elements held as given. A relaxation has settled once its forces are under 0.12 eV/Å and the next step promises under 0.03 eV, or once they are under 0.35 eV/Å and two steps have gained under 0.03 eV.", "check_against_measurements": {"summary": "This method failed its comparison with measurements on such contacts. Against published electron barriers of 13 contacts on GaN and AlN, it was 1.16 eV off (root mean square), though studies of n-type and p-type layers differ by more than that among themselves. Within one study, the difference between two contacts was 1.00 eV off, which is worse than the 0.42 eV of predicting none. AlGaN₂, BN, most compounds and interface energies are unchecked. That comparison came before the search was made to favour stoichiometric faces, and a rerun of most of its cases was still worse than predicting none. The calculated gaps of GaN and AlN are 3.15 and 5.61 eV, against a measured 3.43 (Liu et al., MRS Proceedings) and 6.02 (Physical Review B 82, 075208, 2010). So these values are this method's, and aren't known to be a real contact's.", "properties": {}}, "notes": ["across this face the ordered alloy is a stack of pure planes, and each face is tried with only three of its four endings, so which parent compound's layer the contact meets, and a surplus of up to a plane, needn't be a preference", "on this polar face the barrier is rough, as the potential's slope in the semiconductor's middle is followed in a straight line to the face", "every interface is clean and at 0 K; the search lets the outer 3 to 4 Å of each crystal mix, which for a reactive metal can take up most or all of the contact, as that may be only 11 Å thick", "the search is short and can miss the lowest arrangement, and the barriers have no image lowering or band bending", "the k-mesh is shifted to leave out the zone's centre, so states at a band's very edge aren't sampled; a negative barrier means that the Fermi level lies in the band, and its size is rough", "VASP supplied the band edges' small steps from the k-mesh to the true extrema, and the spin–orbit shift", "the two mixed elements' chemical potentials differ as the energies of formation of AlN and GaN do, or as nearly as the contact allows", "in choosing the cells, any more or less N than a stoichiometric face has was priced at whichever end of the semiconductor's range of chemical potentials favours it least", "AlGaN₂ is an ordered crystal, which stands for the alloy with equal parts", "the search could add or remove outer atoms, so the element that meets the contact needn't be the one that usually ends this face"], "caution": "Some of these results are doubtful; see the notes after them.", "electron_barrier_eV": 0.75, "hole_barrier_eV": 3.44, "hse06_band_gap_eV": 4.18, "interface_energy_J_per_m2": -2.25, "interface_energy_with_no_reservoir_J_per_m2": 0.27, "values_are": "means over the cells", "cells_without_a_result": 0, "barrier_standard_error_eV": 0.19, "barrier_standard_error_is": "from the 0.27 eV by which such a contact's cells usually scatter", "chemical_potentials_against_the_elements_eV": {"Al": -2.6, "Ga": -0.65, "N": -0.65, "Pt": -1.44, "Co": -1.44, "O": -0.72}, "cells": [{"contact_face": "(0001)", "contact_strains_percent": [-1.7, -1.7], "area_angstrom2": 60.0, "formula": "Al35Co18Ga28N55O46Pt18", "electron_barrier_eV": 0.73, "hole_barrier_eV": 3.45, "interface_energy_J_per_m2": -2.45, "rough_electron_barrier_at_the_opposite_face_eV": 1.05, "k_mesh": [4, 4, 1], "largest_force_eV_per_angstrom": 0.091, "relaxation_settled": true, "thickest_mixed_layer_angstrom": 0.9, "contact_atoms": 82, "contact_atoms_over_3.6_angstrom_from_the_semiconductors": 44, "structure_from_the_learned_potential": {"lattice_angstrom": [[6.291, 5.448, 0.0], [-7.864, 2.724, 0.0], [-4.315, 0.468, 34.756]], "species": ["O", "O", "O", "O", "O", "O", "O", "O", "O", "Co", "Co", "Co", "Co", "Co", "Co", "Co", "Co", "Co", "O", "O", "O", "O", "O", "O", "O", "O", "O", "Al", "Al", "Al", "Al", "Al", "Al", "Al", "N", "O", "N", "N", "N", "N", "N", "Ga", "Ga", "Ga", "Ga", "Ga", "Ga", "Ga", "N", "N", "N", "N", "N", "N", "N", "Al", "Al", "Al", "Al", "Al", "Al", "Al", "N", "N", "N", "N", "N", "N", "N", "Ga", "Ga", "Ga", "Ga", "Ga", "Ga", "Ga", "N", "N", "N", "N", "N", "N", "N", "Al", "Al", "Al", "Al", "Al", "Al", "Al", "N", "N", "N", "N", "N", "N", "N", "Ga", "Ga", "Ga", "Ga", "Ga", "Ga", "Ga", "N", "N", "N", "N", "N", "N", "N", "Al", "Al", "Al", "Al", "Al", "Al", "Al", "N", "N", "N", "N", "N", "N", "N", "Ga", "Ga", "Ga", "Ga", "Ga", "Ga", "Ga", "N", "N", "N", "N", "N", "N", "N", "Al", "Al", "Al", "Al", "Al", "Al", "Al", "O", "O", "O", "O", "O", "O", "O", "O", "O", "Pt", "Pt", "Pt", "Pt", "Pt", "Pt", "Pt", "Pt", "Pt", "O", "O", "O", "O", "O", "O", "O", "O", "O", "Co", "Co", "Co", "Co", "Co", "Co", "Co", "Co", "Co", "O", "O", "O", "O", "O", "O", "O", "O", "O", "Pt", "Pt", "Pt", "Pt", "Pt", "Pt", "Pt", "Pt", "Pt"], "cartesian_positions_angstrom": [[1.114, 5.009, -14.286], [-5.618, 2.301, -14.283], [-2.984, 1.314, -14.277], [1.694, 2.267, -14.249], [3.757, 4.03, -14.245], [-3.505, 4.096, -14.248], [-0.933, 3.167, -14.242], [-0.403, 0.423, -14.239], [-1.481, 5.921, -14.236], [2.691, 5.267, -13.339], [-4.017, 2.552, -13.337], [0.115, 6.257, -13.315], [0.626, 3.496, -13.3], [-6.679, 3.476, -13.286], [-1.435, 1.627, -13.275], [-4.599, 5.254, -13.261], [-2.547, 7.094, -13.261], [-1.954, 4.397, -13.254], [1.712, 6.538, -12.379], [-0.364, 4.812, -12.234], [4.167, 5.524, -12.232], [-5.053, 3.675, -12.226], [-2.371, 2.827, -12.213], [-3.054, 5.57, -12.207], [-0.994, 7.514, -12.206], [0.192, 1.98, -12.192], [2.124, 3.686, -12.16], [1.33, 2.627, -10.76], [3.226, 5.481, -10.56], [-4.767, 2.767, -10.547], [-1.528, 8.115, -10.485], [-0.023, 5.375, -10.476], [-1.667, 2.726, -10.467], [-3.114, 5.448, -10.395], [1.582, 6.318, -9.937], [3.263, 3.704, -9.877], [-6.311, 3.651, -9.911], [-0.04, 3.589, -9.902], [-1.536, 0.913, -9.894], [-3.216, 3.655, -9.867], [-1.562, 6.325, -9.86], [1.571, 6.352, -7.961], [-6.292, 3.638, -7.952], [-0.003, 3.616, -7.943], [-1.556, 0.913, -7.934], [-3.166, 3.619, -7.905], [-1.554, 6.353, -7.898], [3.149, 3.645, -7.836], [3.15, 5.462, -7.289], [1.578, 2.725, -7.291], [-3.144, 5.447, -7.278], [0.013, 5.431, -7.281], [-4.737, 2.711, -7.282], [-1.578, 2.726, -7.276], [-7.857, 2.726, -7.274], [-4.724, 2.719, -5.38], [-3.14, 5.445, -5.368], [-1.572, 2.723, -5.376], [0.008, 5.442, -5.38], [0.003, 0.001, -5.376], [1.571, 2.721, -5.375], [3.147, 5.458, -5.376], [-6.291, 3.633, -4.812], [3.145, 3.634, -4.823], [-3.148, 3.629, -4.816], [-1.568, 6.352, -4.816], [-1.572, 0.907, -4.812], [0.001, 3.628, -4.813], [1.574, 6.354, -4.811], [-6.291, 3.632, -2.846], [3.145, 3.632, -2.846], [-3.145, 3.632, -2.846], [-1.573, 6.356, -2.846], [-1.573, 0.908, -2.846], [0.0, 3.632, -2.846], [1.573, 6.356, -2.846], [-4.718, 2.724, -2.178], [-3.145, 5.448, -2.178], [-1.573, 2.724, -2.178], [0.0, 5.448, -2.178], [0.0, 0.0, -2.178], [1.573, 2.724, -2.178], [3.145, 5.448, -2.178], [-4.718, 2.724, -0.286], [-3.145, 5.448, -0.286], [-1.573, 2.724, -0.286], [0.0, 5.448, -0.286], [0.0, 0.0, -0.286], [1.573, 2.724, -0.286], [3.145, 5.448, -0.286], [-6.291, 3.632, 0.286], [3.145, 3.632, 0.286], [-3.145, 3.632, 0.286], [-1.573, 6.356, 0.286], [-1.573, 0.908, 0.286], [0.0, 3.632, 0.286], [1.573, 6.356, 0.286], [-6.291, 3.632, 2.252], [3.145, 3.632, 2.252], [-3.145, 3.632, 2.252], [-1.573, 6.356, 2.252], [-1.573, 0.908, 2.252], [0.0, 3.632, 2.252], [1.573, 6.356, 2.252], [-4.718, 2.724, 2.919], [-3.145, 5.448, 2.919], [-1.573, 2.724, 2.919], [0.0, 5.448, 2.919], [0.0, 0.0, 2.919], [1.573, 2.724, 2.919], [3.145, 5.448, 2.919], [-4.725, 2.72, 4.805], [-3.144, 5.448, 4.8], [-1.571, 2.712, 4.799], [0.008, 5.444, 4.805], [0.011, 0.007, 4.799], [1.563, 2.73, 4.799], [3.147, 5.457, 4.805], [-6.286, 3.648, 5.414], [3.135, 3.638, 5.368], [-3.145, 3.619, 5.368], [-1.562, 6.362, 5.368], [-1.561, 0.896, 5.414], [-0.016, 3.628, 5.414], [1.573, 6.356, 5.434], [-3.148, 3.59, 7.29], [3.11, 3.656, 7.29], [-1.535, 6.376, 7.29], [-0.058, 3.622, 7.365], [-6.271, 3.689, 7.365], [-1.534, 0.864, 7.366], [1.573, 6.357, 7.399], [-3.146, 5.448, 7.873], [-4.714, 2.76, 8.065], [3.172, 5.428, 8.066], [-0.032, 5.436, 8.066], [1.55, 2.804, 8.069], [-7.785, 2.705, 8.069], [-1.63, 2.667, 8.069], [-3.144, 5.449, 9.663], [-4.684, 2.842, 9.941], [3.232, 5.364, 9.942], [-0.117, 5.418, 9.942], [-7.506, 2.635, 9.945], [-1.826, 2.463, 9.946], [1.475, 3.08, 9.946], [-1.731, 6.147, 10.373], [3.408, 3.601, 10.373], [-3.249, 3.876, 10.376], [-6.22, 4.085, 10.384], [-0.427, 3.471, 10.384], [-1.215, 0.622, 10.385], [-3.38, 1.589, 10.414], [1.493, 4.862, 10.417], [0.318, 7.175, 10.416], [-0.873, 3.158, 12.491], [1.597, 1.906, 12.491], [-0.722, 0.393, 12.49], [3.616, 3.84, 12.52], [-1.629, 5.847, 12.522], [-3.561, 3.939, 12.524], [-3.212, 1.321, 12.546], [0.465, 7.458, 12.546], [1.175, 4.85, 12.547], [-3.67, 3.939, 14.514], [1.573, 2.121, 14.497], [-5.765, 2.122, 14.527], [-1.044, 3.033, 14.497], [-0.525, 0.309, 14.495], [-1.57, 5.753, 14.511], [-3.147, 1.215, 14.526], [3.669, 3.939, 14.511], [1.049, 4.848, 14.527], [-2.095, 4.24, 15.494], [-4.72, 5.15, 15.495], [-4.193, 2.426, 15.509], [0.523, 3.331, 15.496], [-6.816, 3.337, 15.494], [0.0, 6.058, 15.506], [-1.569, 1.518, 15.492], [-2.62, 6.967, 15.489], [2.621, 5.149, 15.506], [-0.524, 4.543, 16.482], [-3.144, 5.454, 16.471], [-2.616, 2.73, 16.481], [2.098, 3.634, 16.483], [-5.244, 3.639, 16.483], [1.575, 6.361, 16.491], [0.001, 1.82, 16.476], [-1.051, 7.272, 16.475], [4.2, 5.455, 16.472], [-5.247, 3.634, 18.491], [0.015, 1.826, 18.487], [-1.035, 7.253, 18.472], [-2.621, 2.731, 18.489], [4.206, 5.467, 18.471], [-3.166, 5.461, 18.468], [1.575, 6.351, 18.498], [2.086, 3.644, 18.494], [-0.536, 4.525, 18.49]]}, "structure_relaxed_in_r2scan": {"lattice_angstrom": [[6.291, 5.448, 0.0], [-7.864, 2.724, 0.0], [-4.3, 0.439, 34.752]], "species": ["O", "O", "O", "O", "O", "O", "O", "O", "O", "Co", "Co", "Co", "Co", "Co", "Co", "Co", "Co", "Co", "O", "O", "O", "O", "O", "O", "O", "O", "O", "Al", "Al", "Al", "Al", "Al", "Al", "Al", "N", "O", "N", "N", "N", "N", "N", "Ga", "Ga", "Ga", "Ga", "Ga", "Ga", "Ga", "N", "N", "N", "N", "N", "N", "N", "Al", "Al", "Al", "Al", "Al", "Al", "Al", "N", "N", "N", "N", "N", "N", "N", "Ga", "Ga", "Ga", "Ga", "Ga", "Ga", "Ga", "N", "N", "N", "N", "N", "N", "N", "Al", "Al", "Al", "Al", "Al", "Al", "Al", "N", "N", "N", "N", "N", "N", "N", "Ga", "Ga", "Ga", "Ga", "Ga", "Ga", "Ga", "N", "N", "N", "N", "N", "N", "N", "Al", "Al", "Al", "Al", "Al", "Al", "Al", "N", "N", "N", "N", "N", "N", "N", "Ga", "Ga", "Ga", "Ga", "Ga", "Ga", "Ga", "N", "N", "N", "N", "N", "N", "N", "Al", "Al", "Al", "Al", "Al", "Al", "Al", "O", "O", "O", "O", "O", "O", "O", "O", "O", "Pt", "Pt", "Pt", "Pt", "Pt", "Pt", "Pt", "Pt", "Pt", "O", "O", "O", "O", "O", "O", "O", "O", "O", "Co", "Co", "Co", "Co", "Co", "Co", "Co", "Co", "Co", "O", "O", "O", "O", "O", "O", "O", "O", "O", "Pt", "Pt", "Pt", "Pt", "Pt", "Pt", "Pt", "Pt", "Pt"], "cartesian_positions_angstrom": [[1.106, 5.029, -14.303], [-5.642, 2.326, -14.308], [-3.003, 1.35, -14.307], [1.683, 2.289, -14.266], [3.742, 4.057, -14.262], [-3.517, 4.126, -14.273], [-0.932, 3.198, -14.268], [-0.419, 0.449, -14.267], [-1.491, 5.944, -14.258], [2.674, 5.297, -13.354], [-4.032, 2.585, -13.36], [0.104, 6.284, -13.33], [0.622, 3.519, -13.3], [-6.697, 3.499, -13.299], [-1.444, 1.65, -13.298], [-4.613, 5.279, -13.269], [-2.56, 7.12, -13.276], [-1.961, 4.419, -13.272], [1.695, 6.589, -12.372], [-0.369, 4.836, -12.23], [4.146, 5.537, -12.224], [-5.074, 3.696, -12.218], [-2.38, 2.841, -12.216], [-3.066, 5.59, -12.206], [-1.009, 7.536, -12.202], [0.174, 1.992, -12.169], [2.111, 3.685, -12.102], [1.301, 2.601, -10.787], [3.216, 5.459, -10.589], [-4.764, 2.749, -10.594], [-1.536, 8.114, -10.505], [-0.016, 5.372, -10.494], [-1.663, 2.715, -10.501], [-3.106, 5.442, -10.416], [1.587, 6.308, -9.925], [3.313, 3.713, -9.838], [-6.311, 3.636, -9.906], [-0.048, 3.586, -9.894], [-1.545, 0.908, -9.891], [-3.212, 3.648, -9.87], [-1.553, 6.321, -9.856], [1.574, 6.346, -7.97], [-6.289, 3.633, -7.967], [-0.003, 3.612, -7.955], [-1.557, 0.91, -7.948], [-3.165, 3.615, -7.925], [-1.552, 6.349, -7.912], [3.158, 3.644, -7.857], [3.153, 5.457, -7.274], [1.585, 2.724, -7.288], [-3.142, 5.442, -7.267], [0.014, 5.427, -7.271], [-4.733, 2.708, -7.274], [-1.578, 2.722, -7.268], [-7.856, 2.723, -7.268], [-4.724, 2.717, -5.385], [-3.14, 5.442, -5.371], [-1.572, 2.721, -5.381], [0.008, 5.44, -5.383], [0.004, -0.001, -5.381], [1.573, 2.72, -5.383], [3.148, 5.454, -5.377], [-6.29, 3.632, -4.805], [3.147, 3.632, -4.812], [-3.148, 3.627, -4.806], [-1.567, 6.352, -4.807], [-1.57, 0.906, -4.804], [0.003, 3.626, -4.806], [1.574, 6.353, -4.803], [-6.291, 3.632, -2.846], [3.145, 3.632, -2.846], [-3.145, 3.632, -2.846], [-1.573, 6.356, -2.846], [-1.573, 0.908, -2.846], [0.0, 3.632, -2.846], [1.573, 6.356, -2.846], [-4.718, 2.724, -2.178], [-3.145, 5.448, -2.178], [-1.573, 2.724, -2.178], [0.0, 5.448, -2.178], [0.0, 0.0, -2.178], [1.573, 2.724, -2.178], [3.145, 5.448, -2.178], [-4.718, 2.724, -0.286], [-3.145, 5.448, -0.286], [-1.573, 2.724, -0.286], [0.0, 5.448, -0.286], [0.0, 0.0, -0.286], [1.573, 2.724, -0.286], [3.145, 5.448, -0.286], [-6.291, 3.632, 0.286], [3.145, 3.632, 0.286], [-3.145, 3.632, 0.286], [-1.573, 6.356, 0.286], [-1.573, 0.908, 0.286], [0.0, 3.632, 0.286], [1.573, 6.356, 0.286], [-6.291, 3.632, 2.252], [3.145, 3.632, 2.252], [-3.145, 3.632, 2.252], [-1.573, 6.356, 2.252], [-1.573, 0.908, 2.252], [0.0, 3.632, 2.252], [1.573, 6.356, 2.252], [-4.718, 2.724, 2.919], [-3.145, 5.448, 2.919], [-1.573, 2.724, 2.919], [0.0, 5.448, 2.919], [0.0, 0.0, 2.919], [1.573, 2.724, 2.919], [3.145, 5.448, 2.919], [-4.726, 2.72, 4.818], [-3.145, 5.448, 4.811], [-1.571, 2.712, 4.811], [0.009, 5.444, 4.818], [0.011, 0.008, 4.811], [1.562, 2.73, 4.811], [3.145, 5.458, 4.818], [-6.285, 3.648, 5.407], [3.135, 3.639, 5.361], [-3.145, 3.62, 5.361], [-1.562, 6.362, 5.361], [-1.561, 0.896, 5.407], [-0.016, 3.629, 5.406], [1.573, 6.356, 5.43], [-3.149, 3.587, 7.302], [3.108, 3.658, 7.301], [-1.531, 6.377, 7.301], [-0.061, 3.619, 7.384], [-6.272, 3.692, 7.384], [-1.53, 0.863, 7.384], [1.573, 6.357, 7.425], [-3.145, 5.449, 7.851], [-4.715, 2.761, 8.052], [3.176, 5.428, 8.051], [-0.032, 5.433, 8.05], [1.552, 2.807, 8.054], [-7.781, 2.702, 8.055], [-1.634, 2.664, 8.054], [-3.145, 5.45, 9.66], [-4.69, 2.848, 9.966], [3.24, 5.363, 9.963], [-0.122, 5.41, 9.963], [-7.505, 2.626, 9.977], [-1.838, 2.468, 9.976], [1.479, 3.084, 9.974], [-1.734, 6.163, 10.325], [3.398, 3.592, 10.328], [-3.238, 3.872, 10.324], [-6.217, 4.075, 10.329], [-0.42, 3.48, 10.321], [-1.226, 0.626, 10.328], [-3.395, 1.587, 10.373], [1.501, 4.872, 10.374], [0.325, 7.159, 10.37], [-0.89, 3.175, 12.442], [1.597, 1.889, 12.448], [-0.727, 0.412, 12.444], [3.612, 3.834, 12.48], [-1.637, 5.866, 12.478], [-3.575, 3.939, 12.484], [-3.209, 1.325, 12.501], [0.47, 7.437, 12.5], [1.18, 4.831, 12.499], [-3.671, 3.938, 14.474], [1.577, 2.117, 14.453], [-5.764, 2.118, 14.48], [-1.049, 3.036, 14.454], [-0.527, 0.312, 14.447], [-1.572, 5.756, 14.464], [-3.145, 1.216, 14.48], [3.669, 3.934, 14.465], [1.049, 4.841, 14.477], [-2.095, 4.242, 15.457], [-4.72, 5.148, 15.459], [-4.192, 2.424, 15.47], [0.522, 3.328, 15.455], [-6.816, 3.334, 15.452], [-0.0, 6.056, 15.464], [-1.57, 1.518, 15.454], [-2.621, 6.968, 15.448], [2.619, 5.145, 15.463], [-0.523, 4.539, 16.452], [-3.144, 5.456, 16.443], [-2.616, 2.73, 16.454], [2.095, 3.632, 16.454], [-5.246, 3.635, 16.453], [1.573, 6.356, 16.458], [0.0, 1.817, 16.445], [-1.053, 7.269, 16.44], [4.196, 5.453, 16.44], [-5.237, 3.641, 18.464], [0.018, 1.823, 18.458], [-1.036, 7.254, 18.445], [-2.619, 2.729, 18.463], [4.203, 5.467, 18.442], [-3.161, 5.463, 18.445], [1.572, 6.354, 18.465], [2.088, 3.647, 18.468], [-0.535, 4.522, 18.464]]}}, {"contact_face": "(0001)", "contact_strains_percent": [-1.7, -1.7], "area_angstrom2": 60.0, "formula": "Al35Co18Ga28N55O45Pt18", "electron_barrier_eV": 0.76, "hole_barrier_eV": 3.43, "interface_energy_J_per_m2": -2.05, "rough_electron_barrier_at_the_opposite_face_eV": 0.6, "k_mesh": [4, 4, 1], "largest_force_eV_per_angstrom": 0.09, "relaxation_settled": true, "thickest_mixed_layer_angstrom": 0.5, "contact_atoms": 81, "contact_atoms_over_3.6_angstrom_from_the_semiconductors": 45, "structure_from_the_learned_potential": {"lattice_angstrom": [[6.291, 5.448, 0.0], [-7.864, 2.724, 0.0], [-0.531, 2.73, 34.785]], "species": ["O", "O", "O", "O", "O", "O", "O", "O", "O", "Co", "Co", "Co", "Co", "Co", "Co", "Co", "Co", "Co", "O", "O", "O", "O", "O", "O", "O", "O", "Al", "Al", "Al", "Al", "Al", "Al", "O", "Al", "N", "N", "N", "N", "N", "N", "Ga", "Ga", "Ga", "Ga", "Ga", "Ga", "Ga", "N", "N", "N", "N", "N", "N", "N", "Al", "Al", "Al", "Al", "Al", "Al", "Al", "N", "N", "N", "N", "N", "N", "N", "Ga", "Ga", "Ga", "Ga", "Ga", "Ga", "Ga", "N", "N", "N", "N", "N", "N", "N", "Al", "Al", "Al", "Al", "Al", "Al", "Al", "N", "N", "N", "N", "N", "N", "N", "Ga", "Ga", "Ga", "Ga", "Ga", "Ga", "Ga", "N", "N", "N", "N", "N", "N", "N", "Al", "Al", "Al", "Al", "Al", "Al", "Al", "N", "N", "N", "N", "N", "N", "N", "Ga", "Ga", "Ga", "Ga", "Ga", "Ga", "Ga", "N", "N", "N", "N", "N", "N", "N", "Al", "Al", "Al", "Al", "Al", "Al", "Al", "O", "O", "O", "O", "O", "O", "O", "O", "O", "Pt", "Pt", "Pt", "Pt", "Pt", "Pt", "Pt", "Pt", "Pt", "O", "O", "O", "O", "O", "O", "O", "O", "O", "Co", "Co", "Co", "Co", "Co", "Co", "Co", "Co", "Co", "O", "O", "O", "O", "O", "O", "O", "O", "O", "Pt", "Pt", "Pt", "Pt", "Pt", "Pt", "Pt", "Pt", "Pt"], "cartesian_positions_angstrom": [[-5.257, 2.392, -14.314], [-0.014, 0.622, -14.316], [2.126, 2.416, -14.316], [-2.679, 1.531, -14.271], [4.244, 4.269, -14.269], [1.582, 5.08, -14.267], [-0.565, 3.309, -14.265], [-3.139, 4.276, -14.265], [-1.014, 6.019, -14.262], [-0.509, 7.645, -13.366], [0.59, 2.055, -13.372], [-4.8, 3.9, -13.368], [-2.575, 5.77, -13.303], [-2.142, 3.047, -13.305], [0.001, 4.784, -13.302], [4.707, 5.812, -13.31], [2.686, 3.905, -13.309], [2.045, 6.611, -13.308], [1.192, 3.498, -12.265], [-3.851, 2.662, -12.264], [-2.058, 7.449, -12.262], [-1.053, 1.919, -12.247], [-1.572, 4.534, -12.214], [-4.1, 5.395, -12.246], [3.146, 5.445, -12.254], [0.435, 6.295, -12.244], [1.55, 2.853, -10.588], [-4.591, 2.678, -10.588], [-1.672, 8.086, -10.588], [-3.194, 5.409, -10.572], [-1.513, 2.702, -10.575], [-0.007, 5.509, -10.57], [-6.289, 3.631, -10.363], [3.148, 5.447, -10.428], [-3.122, 3.627, -9.923], [-0.005, 3.651, -9.923], [-1.587, 6.338, -9.923], [3.122, 3.623, -9.89], [-1.553, 0.891, -9.891], [1.58, 6.379, -9.889], [-3.121, 3.642, -7.967], [-1.574, 6.33, -7.967], [-0.019, 3.645, -7.967], [3.156, 3.634, -7.938], [-1.579, 0.914, -7.939], [1.572, 6.345, -7.937], [-6.29, 3.63, -7.636], [-1.584, 8.152, -7.292], [-4.693, 2.722, -7.291], [1.563, 2.742, -7.292], [-1.57, 2.723, -7.283], [-3.145, 5.445, -7.284], [-0.0, 5.448, -7.284], [3.146, 5.447, -7.277], [-4.692, 2.713, -5.358], [-3.144, 5.443, -5.383], [-1.568, 2.726, -5.383], [-0.002, 5.449, -5.383], [-0.019, -0.016, -5.358], [1.571, 2.748, -5.358], [3.147, 5.447, -5.379], [-6.29, 3.63, -4.855], [3.148, 3.631, -4.819], [-3.14, 3.63, -4.815], [-1.575, 6.35, -4.816], [-1.574, 0.908, -4.819], [-0.001, 3.635, -4.816], [1.573, 6.352, -4.818], [-6.291, 3.632, -2.846], [3.145, 3.632, -2.846], [-3.145, 3.632, -2.846], [-1.573, 6.356, -2.846], [-1.573, 0.908, -2.846], [0.0, 3.632, -2.846], [1.573, 6.356, -2.846], [-4.718, 2.724, -2.178], [-3.145, 5.448, -2.178], [-1.573, 2.724, -2.178], [0.0, 5.448, -2.178], [0.0, 0.0, -2.178], [1.573, 2.724, -2.178], [3.145, 5.448, -2.178], [-4.718, 2.724, -0.286], [-3.145, 5.448, -0.286], [-1.573, 2.724, -0.286], [0.0, 5.448, -0.286], [0.0, 0.0, -0.286], [1.573, 2.724, -0.286], [3.145, 5.448, -0.286], [-6.291, 3.632, 0.286], [3.145, 3.632, 0.286], [-3.145, 3.632, 0.286], [-1.573, 6.356, 0.286], [-1.573, 0.908, 0.286], [0.0, 3.632, 0.286], [1.573, 6.356, 0.286], [-6.291, 3.632, 2.252], [3.145, 3.632, 2.252], [-3.145, 3.632, 2.252], [-1.573, 6.356, 2.252], [-1.573, 0.908, 2.252], [0.0, 3.632, 2.252], [1.573, 6.356, 2.252], [-4.718, 2.724, 2.919], [-3.145, 5.448, 2.919], [-1.573, 2.724, 2.919], [0.0, 5.448, 2.919], [0.0, 0.0, 2.919], [1.573, 2.724, 2.919], [3.145, 5.448, 2.919], [-4.717, 2.733, 4.805], [-3.143, 5.436, 4.799], [-1.562, 2.732, 4.799], [-0.01, 5.453, 4.799], [0.009, -0.004, 4.805], [1.567, 2.72, 4.805], [3.147, 5.448, 4.8], [-6.291, 3.632, 5.434], [3.146, 3.619, 5.367], [-3.134, 3.62, 5.414], [-1.588, 6.352, 5.413], [-1.562, 0.915, 5.368], [0.005, 3.647, 5.413], [1.562, 6.362, 5.367], [3.143, 3.591, 7.289], [1.537, 6.38, 7.29], [-1.535, 0.928, 7.29], [0.019, 3.689, 7.365], [-1.63, 6.346, 7.365], [-3.107, 3.588, 7.365], [-6.291, 3.633, 7.399], [3.145, 5.449, 7.873], [1.576, 2.759, 8.064], [6.259, 5.436, 8.066], [-4.691, 2.704, 8.066], [-1.494, 2.705, 8.068], [-0.022, 5.528, 8.068], [-3.203, 5.391, 8.068], [3.147, 5.449, 9.663], [1.607, 2.842, 9.94], [-4.631, 2.64, 9.942], [6.173, 5.418, 9.942], [-1.215, 2.635, 9.944], [-3.399, 5.187, 9.945], [-0.098, 5.803, 9.946], [-1.731, 0.699, 10.374], [1.835, 6.325, 10.373], [3.042, 3.876, 10.375], [0.07, 4.085, 10.382], [-1.999, 6.194, 10.384], [-2.787, 3.346, 10.385], [-4.953, 4.313, 10.415], [-0.079, 7.586, 10.418], [0.319, 1.726, 10.415], [-2.446, 5.882, 12.492], [0.023, 4.63, 12.488], [-2.296, 3.116, 12.492], [2.044, 6.564, 12.522], [4.661, 5.847, 12.525], [2.732, 3.94, 12.522], [-4.784, 4.045, 12.546], [-0.398, 7.574, 12.548], [0.464, 2.009, 12.544], [0.524, 2.116, 14.524], [-4.719, 3.938, 14.527], [-2.099, 3.03, 14.498], [4.719, 5.75, 14.516], [-0.524, 7.571, 14.529], [2.1, 6.662, 14.514], [2.623, 3.94, 14.511], [-2.619, 5.758, 14.5], [-0.002, 4.846, 14.493], [1.046, 3.638, 15.489], [-4.191, 5.453, 15.498], [-1.573, 4.544, 15.488], [-1.05, 1.818, 15.499], [-6.291, 3.634, 15.513], [-3.665, 2.727, 15.502], [3.147, 5.451, 15.502], [-2.098, 7.264, 15.504], [0.525, 6.358, 15.498], [1.573, 5.147, 16.469], [4.195, 4.24, 16.486], [-1.047, 6.053, 16.483], [-0.524, 3.335, 16.466], [2.099, 2.43, 16.475], [-3.142, 4.243, 16.48], [-2.62, 1.518, 16.483], [-0.003, 0.61, 16.491], [-5.239, 2.421, 16.488], [0.008, 0.592, 18.498], [-5.242, 2.398, 18.496], [-2.607, 1.527, 18.494], [4.195, 4.253, 18.496], [-1.068, 6.048, 18.493], [1.578, 5.145, 18.466], [2.09, 2.414, 18.469], [-3.169, 4.245, 18.492], [-0.533, 3.337, 18.464]]}, "structure_relaxed_in_r2scan": {"lattice_angstrom": [[6.291, 5.448, 0.0], [-7.864, 2.724, 0.0], [-0.526, 2.729, 34.724]], "species": ["O", "O", "O", "O", "O", "O", "O", "O", "O", "Co", "Co", "Co", "Co", "Co", "Co", "Co", "Co", "Co", "O", "O", "O", "O", "O", "O", "O", "O", "Al", "Al", "Al", "Al", "Al", "Al", "O", "Al", "N", "N", "N", "N", "N", "N", "Ga", "Ga", "Ga", "Ga", "Ga", "Ga", "Ga", "N", "N", "N", "N", "N", "N", "N", "Al", "Al", "Al", "Al", "Al", "Al", "Al", "N", "N", "N", "N", "N", "N", "N", "Ga", "Ga", "Ga", "Ga", "Ga", "Ga", "Ga", "N", "N", "N", "N", "N", "N", "N", "Al", "Al", "Al", "Al", "Al", "Al", "Al", "N", "N", "N", "N", "N", "N", "N", "Ga", "Ga", "Ga", "Ga", "Ga", "Ga", "Ga", "N", "N", "N", "N", "N", "N", "N", "Al", "Al", "Al", "Al", "Al", "Al", "Al", "N", "N", "N", "N", "N", "N", "N", "Ga", "Ga", "Ga", "Ga", "Ga", "Ga", "Ga", "N", "N", "N", "N", "N", "N", "N", "Al", "Al", "Al", "Al", "Al", "Al", "Al", "O", "O", "O", "O", "O", "O", "O", "O", "O", "Pt", "Pt", "Pt", "Pt", "Pt", "Pt", "Pt", "Pt", "Pt", "O", "O", "O", "O", "O", "O", "O", "O", "O", "Co", "Co", "Co", "Co", "Co", "Co", "Co", "Co", "Co", "O", "O", "O", "O", "O", "O", "O", "O", "O", "Pt", "Pt", "Pt", "Pt", "Pt", "Pt", "Pt", "Pt", "Pt"], "cartesian_positions_angstrom": [[-5.272, 2.4, -14.281], [-0.002, 0.634, -14.283], [2.123, 2.4, -14.283], [-2.673, 1.534, -14.262], [4.238, 4.266, -14.261], [1.575, 5.086, -14.261], [-0.551, 3.32, -14.262], [-3.142, 4.256, -14.261], [-1.035, 6.032, -14.26], [-0.516, 7.656, -13.312], [0.598, 2.06, -13.313], [-4.807, 3.893, -13.312], [-2.584, 5.76, -13.291], [-2.133, 3.05, -13.292], [-0.012, 4.796, -13.291], [4.71, 5.814, -13.295], [2.679, 3.903, -13.295], [2.041, 6.616, -13.294], [1.194, 3.522, -12.219], [-3.836, 2.647, -12.219], [-2.08, 7.441, -12.22], [-1.042, 1.919, -12.213], [-1.577, 4.534, -12.119], [-4.11, 5.384, -12.211], [3.145, 5.444, -12.234], [0.427, 6.305, -12.212], [1.559, 2.856, -10.58], [-4.595, 2.67, -10.579], [-1.681, 8.092, -10.581], [-3.168, 5.401, -10.595], [-1.521, 2.728, -10.596], [-0.026, 5.491, -10.592], [-6.29, 3.631, -10.132], [3.146, 5.448, -10.429], [-3.129, 3.629, -9.894], [-0.004, 3.647, -9.895], [-1.582, 6.343, -9.895], [3.136, 3.627, -9.872], [-1.563, 0.902, -9.873], [1.575, 6.367, -9.872], [-3.124, 3.642, -7.965], [-1.574, 6.333, -7.966], [-0.018, 3.644, -7.966], [3.157, 3.634, -7.943], [-1.58, 0.916, -7.943], [1.57, 6.345, -7.942], [-6.29, 3.632, -7.812], [-1.569, 8.164, -7.294], [-4.712, 2.73, -7.293], [1.565, 2.725, -7.293], [-1.572, 2.724, -7.266], [-3.145, 5.447, -7.266], [-0.0, 5.448, -7.266], [3.146, 5.448, -7.261], [-4.709, 2.723, -5.379], [-3.145, 5.446, -5.383], [-1.571, 2.725, -5.383], [-0.002, 5.449, -5.383], [-0.005, -0.007, -5.379], [1.57, 2.732, -5.379], [3.146, 5.448, -5.379], [-6.291, 3.632, -4.822], [3.143, 3.63, -4.808], [-3.144, 3.63, -4.806], [-1.574, 6.356, -4.806], [-1.57, 0.906, -4.808], [0.002, 3.633, -4.806], [1.573, 6.359, -4.808], [-6.291, 3.632, -2.846], [3.145, 3.632, -2.846], [-3.145, 3.632, -2.846], [-1.573, 6.356, -2.846], [-1.573, 0.908, -2.846], [0.0, 3.632, -2.846], [1.573, 6.356, -2.846], [-4.718, 2.724, -2.178], [-3.145, 5.448, -2.178], [-1.573, 2.724, -2.178], [0.0, 5.448, -2.178], [0.0, 0.0, -2.178], [1.573, 2.724, -2.178], [3.145, 5.448, -2.178], [-4.718, 2.724, -0.286], [-3.145, 5.448, -0.286], [-1.573, 2.724, -0.286], [0.0, 5.448, -0.286], [0.0, 0.0, -0.286], [1.573, 2.724, -0.286], [3.145, 5.448, -0.286], [-6.291, 3.632, 0.286], [3.145, 3.632, 0.286], [-3.145, 3.632, 0.286], [-1.573, 6.356, 0.286], [-1.573, 0.908, 0.286], [0.0, 3.632, 0.286], [1.573, 6.356, 0.286], [-6.291, 3.632, 2.252], [3.145, 3.632, 2.252], [-3.145, 3.632, 2.252], [-1.573, 6.356, 2.252], [-1.573, 0.908, 2.252], [0.0, 3.632, 2.252], [1.573, 6.356, 2.252], [-4.718, 2.724, 2.919], [-3.145, 5.448, 2.919], [-1.573, 2.724, 2.919], [0.0, 5.448, 2.919], [0.0, 0.0, 2.919], [1.573, 2.724, 2.919], [3.145, 5.448, 2.919], [-4.718, 2.734, 4.818], [-3.144, 5.435, 4.812], [-1.562, 2.732, 4.812], [-0.011, 5.453, 4.812], [0.009, -0.005, 4.818], [1.565, 2.719, 4.818], [3.146, 5.448, 4.812], [-6.29, 3.632, 5.425], [3.146, 3.62, 5.356], [-3.133, 3.62, 5.403], [-1.589, 6.352, 5.403], [-1.561, 0.914, 5.356], [0.006, 3.648, 5.403], [1.562, 6.363, 5.357], [3.142, 3.587, 7.298], [1.535, 6.382, 7.298], [-1.53, 0.929, 7.298], [0.019, 3.691, 7.382], [-1.633, 6.342, 7.381], [-3.102, 3.586, 7.382], [-6.291, 3.633, 7.421], [3.146, 5.449, 7.843], [1.577, 2.76, 8.045], [6.259, 5.432, 8.043], [-4.688, 2.704, 8.045], [-1.489, 2.701, 8.05], [-0.021, 5.53, 8.049], [-3.206, 5.388, 8.048], [3.146, 5.449, 9.652], [1.6, 2.847, 9.958], [-4.622, 2.64, 9.955], [6.171, 5.408, 9.955], [-1.216, 2.623, 9.974], [-3.409, 5.194, 9.971], [-0.092, 5.805, 9.969], [-1.734, 0.716, 10.315], [1.826, 6.316, 10.317], [3.053, 3.871, 10.312], [0.075, 4.07, 10.32], [-1.99, 6.209, 10.311], [-2.802, 3.354, 10.313], [-4.967, 4.314, 10.366], [-0.069, 7.593, 10.364], [0.325, 1.707, 10.357], [-2.461, 5.904, 12.426], [0.031, 4.605, 12.432], [-2.295, 3.139, 12.428], [2.044, 6.556, 12.467], [4.653, 5.88, 12.466], [2.725, 3.94, 12.47], [-4.775, 4.048, 12.488], [-0.387, 7.552, 12.487], [0.48, 1.984, 12.486], [0.522, 2.109, 14.466], [-4.72, 3.942, 14.466], [-2.102, 3.037, 14.435], [4.713, 5.757, 14.451], [-0.521, 7.563, 14.463], [2.098, 6.662, 14.452], [2.614, 3.938, 14.458], [-2.624, 5.759, 14.437], [-0.002, 4.836, 14.434], [1.042, 3.633, 15.442], [-4.194, 5.455, 15.446], [-1.575, 4.545, 15.432], [-1.054, 1.818, 15.442], [-6.293, 3.63, 15.455], [-3.667, 2.73, 15.442], [3.143, 5.451, 15.446], [-2.1, 7.264, 15.442], [0.525, 6.354, 15.442], [1.57, 5.142, 16.429], [4.193, 4.244, 16.434], [-1.048, 6.054, 16.43], [-0.532, 3.334, 16.427], [2.094, 2.423, 16.435], [-3.144, 4.244, 16.432], [-2.625, 1.519, 16.434], [-0.006, 0.607, 16.438], [-5.24, 2.415, 16.438], [-0.003, 0.598, 18.453], [-5.24, 2.397, 18.447], [-2.61, 1.53, 18.446], [4.194, 4.246, 18.451], [-1.059, 6.063, 18.448], [1.58, 5.136, 18.432], [2.083, 2.41, 18.435], [-3.165, 4.248, 18.445], [-0.531, 3.346, 18.431]]}}], "notes_on_the_results": {"notes": ["a negative interface energy may mean that the two crystals gain by reacting, or may come from where a free chemical potential was put in its range. The barrier is that of the arrangements found, and another search could give a different one", "the search could add or remove atoms at the chemical potentials given, as if from a reservoir, and the interface energy includes what that gained; had the two crystals been their only source, with pure elements left over or the alloy's proportions shifted, the same cells would give 0.27 J/m², or less if those elements reacted in turn"]}, "run_times": ["structure search with the learned potential PET-MAD, 3 runs (103 to 200 atoms): 618 to 1,008 s each on 16 vCPUs (AMD EPYC, Intel Xeon).", "r²SCAN relaxation in our DFT code, 2 runs (199 to 200 atoms): 266 to 601 s each on 16 vCPUs (Intel Xeon).", "r²SCAN single point in our DFT code (200 atoms): 2,243 s on 16 vCPUs (Intel Xeon).", "r²SCAN single point in our DFT code (199 atoms): 536 s on 16 vCPUs (Intel Xeon)."]}